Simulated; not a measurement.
{"formula": "Mn2CrTe6", "space_group": "P-31m", "property": "Bader charges", "method": {"name": "r²SCAN+rVV10, with Bader's analysis of the density", "program": "our DFT code", "known_error": "In our tests on over 100 crystals, our DFT code's and VASP's mean charges of an element differed by 0.01 e in the median, and by about 0.3 e at most, in perchlorates, where our DFT code's match a calculation with all the electrons."}, "notes": ["A Bader charge is not an oxidation state: in a salt it's usually smaller, and in an alloy it also counts how the atoms share the space.", "Our own script averages the atoms' charges, and gives any maximum of the density on a bond between two like atoms of a non-metal or metalloid to those atoms.", "Electrons between the atoms, as in an electride, count as an atom's unless the density has a maximum there.", "The values leave out spin–orbit coupling.", "The remaining notes are on the crystal's structure and ground state.", "r²SCAN+rVV10 can give a metal moments that are too large, or that the real one lacks, and can choose the wrong order."], "caution": "The crystal's structure or ground state is in some doubt; see the notes after the results.", "values": {"mean_charges_e": {"Mn": 0.84, "Cr": 0.96, "Te": -0.44}, "mean_basin_volumes_Å3": {"Mn": 12.3, "Cr": 12.1, "Te": 33.5}}, "structure": {"cell": {"a": 6.803, "c": 5.932}, "sites": [["Mn", "2c", "1/3", "2/3", 0], ["Cr", "1a", 0, 0, 0], ["Te", "6k", 0.3347, 0, 0.2484]], "relaxed_in": "r²SCAN+rVV10", "starting_structure": "a calculated one from the Alexandria database"}, "ground_state": {"method": "r²SCAN+rVV10", "program": "our DFT code", "energy_above_hull_meV_per_atom": 0, "magnetic_order": "antiferromagnetic", "kind_of_order_is_decided_in_this_method": false}, "notes_on_the_results": {"notes": ["The remaining notes are on the crystal's structure and ground state.", "The magnetic order is undecided, since the lowest states are too close to rank with confidence."]}, "run_times": {"this_property": ["Our DFT code, r²SCAN+rVV10 single point with Bader charges (18 atoms, 256 k-points, spin-polarised): 76 s on 16 vCPUs (AMD EPYC)."]}}